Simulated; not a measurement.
{"formula": "PbCu2O2", "space_group": "C2/c", "property": "the band gap in LAK, TASK, mTASK or HLE17, semilocal stand-ins for a hybrid", "method": {"name": "a meta-GGA made for gaps, starting from the crystal as relaxed in r²SCAN", "program": "VASP 6.6.1", "settings": {"functional": "mTASK"}, "run_in": "mTASK", "in_general": "Each meta-GGA is self-consistent on the ground state's structure and magnetic order, without spin–orbit coupling. Against measured gaps, our mean signed errors for s–p semiconductors and for insulators over 4.5 eV were: TASK +0.1 and −0.5 eV, mTASK +0.4 and +0.5, LAK −0.2 and −2.4, HLE17 −0.3 and −1.7, and r²SCAN −0.6 and −2.5. All were low for oxides with empty d shells, and TASK averaged −0.7 in oxides and fluorides. VASP gives the levels, and our own scripts find the band edges. Any check in GPAW calls Libxc through a wrapper of our own for LAK and HLE17, and makes some of its PAW files afresh.", "caveats": ["With Tl, Pb or Bi, mTASK's gaps lay 1.0 eV over the measured ones on average in our six tests, partly for want of spin–orbit coupling."]}, "notes": ["With Tl, Pb or Bi, mTASK's gaps lay 1.0 eV over the measured ones on average in our six tests, partly for want of spin–orbit coupling."], "structure": {"cell": {"a": 8.125, "b": 8.349, "c": 6.013, "beta": 132.51}, "sites": [["Pb", "4e", 0, 0.3769, 0.25], ["Cu", "4a", 0, 0, 0], ["Cu", "4c", 0.25, 0.25, 0], ["O", "8f", 0.1709, 0.1803, 0.2074]], "relaxed_in": "r²SCAN", "starting_structure": "a measured one from the Crystallography Open Database"}, "values": {"band_gap_in_mTASK_in_eV": 1.41, "excess_of_the_least_direct_gap_over_the_band_gap_in_mTASK_in_eV": 0.12}, "notes_on_the_results": {"notes": ["Band gap in mTASK, by VASP, on the structure that r²SCAN gave: 1.41 eV, indirect, from the zone-boundary point k = (0.5, 0.5, −0.5) to the zone-boundary point k = (0, 1, 0). The least direct gap is 1.53 eV, at the zone-boundary point k = (0, 1, 0). Here k is in the reciprocal axes of the conventional cell.", "Band gap in r²SCAN itself, by our DFT code in the ground state: 0.85 eV, indirect, from the zone-boundary point k = (0.5, 0.5, −0.5) to the zone-boundary point k = (0, 1, 0)."]}, "run_times": {"this_calculation": ["VASP, mTASK ground state and band-edge search (10 atoms, 5×5×5 k-mesh): 13 min on 16 vCPUs (AMD EPYC)."]}}